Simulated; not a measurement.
{"formula": "Tl3Pu2SnTe6", "space_group": "C2/m", "property": "Mössbauer parameters", "of": {"nucleus": "119Sn"}, "method": {"name": "r²SCAN+rVV10", "program": "dft", "known_error": "In our tests its isomer shifts missed 27 measured ones by 0.12 mm/s on average, and its splittings were typically a quarter off, and too large for tin(II)."}, "notes": ["The parameters are for atoms at rest. Velocities are for the γ ray of 23.87 keV. The splitting has the sign of eQVzz, for the excited level's tabulated quadrupole moment Q of −132 mb (Stone, IAEA, INDC(NDS)-0833, 2021).", "The hyperfine field rests on the calculated magnetic order, leaves out its orbital and dipolar parts, and isn't given as a value. At Sb in Pd₂MnSb it was 15% too large (Phys. Rev. C 13, OSTI 7362589).", "The isomer shift is against CaSnO₃ or SnO₂, from the density at the nucleus by a straight line that is fitted to the measured shifts of 27 sites. How well it ranks similar crystals hasn't been tested.", "Spin–orbit coupling is left out, which can move the gradients at and beside Tl, Pu, Sn and Te. In our tests it moved some heavy elements' by next to nothing, and Bi's in Bi₂Se₃ by over half.", "The gradients are those of the magnetic state, whose order, uneven filling of the orbitals or slight distortion can give a site a gradient or an asymmetry that the structure's symmetry forbids.", "The remaining notes are on the crystal's structure and ground state.", "A partly filled 5f shell has several states in r²SCAN, and a calculation can end in one that is up to 0.1 eV per atom above the lowest, with another gap and another ranking of the magnetic orders. In our tests, r²SCAN's volumes for metals with moments on plutonium ran from 6% too small to 10% too large.", "The ground state's moments on plutonium are the spins alone, without the orbital moments that spin–orbit coupling brings. The real moments on plutonium, and their order, may be quite different, and in many such metals they vanish.", "DFT can miss strong correlation in the 5f bands of plutonium, so the real states at the Fermi level may be quite different.", "r²SCAN+rVV10 can give a metal moments that are too large, or that the real one lacks, and can choose the wrong order."], "caution": "The crystal's structure or ground state is in some doubt; see the notes after the results.", "structure": {"cell": {"a": 7.848, "b": 13.504, "c": 8.31, "beta": 108.2}, "sites": [["Tl", "2a", 0, 0, 0], ["Tl", "4g", 0, 0.3351, 0], ["Pu", "4h", 0, 0.1671, 0.5], ["Sn", "2d", 0, 0.5, 0.5], ["Te", "4i", 0.2313, 0, 0.7162], ["Te", "8j", 0.2438, 0.3298, 0.7197]], "relaxed_in": "r²SCAN+rVV10", "starting_structure": "a calculated one from the Alexandria database"}, "values": {"sites": {"Sn": {"isomer_shift_mm_per_s": 3.6, "quadrupole_splitting_mm_per_s": 0.23, "Vzz_1e21_V_per_m2": -2.73, "asymmetry": 0.3, "Vzz_axis": "at 48° to its shortest bond (to Te)", "contact_hyperfine_field_T": null}}}, "ground_state": {"method": "r²SCAN+rVV10", "program": "dft", "energy_above_hull_meV_per_atom": 18, "magnetic_order": "antiferromagnetic"}, "notes_on_the_results": {"notes": ["At Sn the calculation gives a contact hyperfine field of zero.", "By Löwdin's projections, Sn's valence shell holds 1.90 s and 1.84 p electrons, of which the p orbital along the axis of Vzz holds 0.64 electrons, and the two across it 0.60 each on average. These counts move charge from anions to cations, so they compare only between sites with like neighbours, and to about 0.03 electron. In our tests an imbalance of under 0.2 electron followed the gradient poorly. In a few test crystals an s electron was worth about +3.6 mm/s of shift, and a p electron −0.4.", "The remaining notes are on the crystal's structure and ground state.", "In its magnetic order, a distortion strains the crystal by up to 0.5%, which is averaged out in the structure that is given."]}, "run_times": {"this_property": ["r²SCAN+rVV10 single point with electric field gradients, with its SCF unconverged (24 atoms, 240 k-points, spin-polarised): 23 min on 32 vCPUs (Intel Xeon).", "r²SCAN+rVV10 single point with electric field gradients, 2 runs (24 atoms, spin-polarised): 31 min (140 k-points) and 50 min (240 k-points) on 32 vCPUs (Intel Xeon).", "r²SCAN+rVV10 single point (24 atoms, 140 k-points, spin-polarised): 49 min on 32 vCPUs (Intel Xeon).", "Together these used 81 vCPU-hours."]}}